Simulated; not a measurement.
{"formula": "BaZn3Sn4O12", "space_group": "Im-3", "property": "Mössbauer parameters", "of": {"nucleus": "119Sn"}, "method": {"name": "r²SCAN", "program": "dft", "known_error": "In our tests its isomer shifts missed 27 measured ones by 0.12 mm/s on average, and its splittings were typically a quarter off, and too large for tin(II)."}, "notes": ["The parameters are for atoms at rest. Velocities are for the γ ray of 23.87 keV. The splitting has the sign of eQVzz, for the excited level's tabulated quadrupole moment Q of −132 mb (Stone, IAEA, INDC(NDS)-0833, 2021).", "The isomer shift is against CaSnO₃ or SnO₂, from the density at the nucleus by a straight line that is fitted to the measured shifts of 27 sites. How well it ranks similar crystals hasn't been tested.", "Spin–orbit coupling is left out, which can move the gradients at and beside Sn. In our tests it moved some heavy elements' by next to nothing, and Bi's in Bi₂Se₃ by over half.", "The remaining notes are on the crystal's structure and ground state.", "The gap of an oxide of Zn, Cd, In or tetravalent Sn in r²SCAN is often half the real one."], "values": {"sites": {"Sn": {"isomer_shift_mm_per_s": 0.11, "quadrupole_splitting_mm_per_s": -0.04, "Vzz_1e21_V_per_m2": 0.44, "asymmetry": 0, "Vzz_axis": "along ⟨111⟩"}}}, "structure": {"cell": {"a": 7.794}, "sites": [["Ba", "2a", 0, 0, 0], ["Zn", "6b", 0, 0.5, 0.5], ["Sn", "8c", 0.25, 0.25, 0.25], ["O", "24g", 0, 0.1814, 0.3104]], "relaxed_in": "r²SCAN", "starting_structure": "a calculated one from the Alexandria database"}, "ground_state": {"method": "r²SCAN", "program": "dft", "energy_above_hull_meV_per_atom": 79, "magnetic_order": "none"}, "notes_on_the_results": {"notes": ["By Löwdin's projections, Sn's valence shell holds 0.81 s and 1.52 p electrons, of which the p orbital along the axis of Vzz holds 0.51 electrons, and the two across it 0.51 each on average. These counts move charge from anions to cations, so they compare only between sites with like neighbours, and to about 0.03 electron. In our tests an imbalance of under 0.2 electron followed the gradient poorly. In a few test crystals an s electron was worth about +3.6 mm/s of shift, and a p electron −0.4."]}, "run_times": {"this_property": ["r²SCAN single point with electric field gradients (20 atoms, 6×6×6 k-mesh): 12 s on 4 vCPUs (AMD EPYC).", "r²SCAN single point (20 atoms, 6×6×6 k-mesh): 17 s on 4 vCPUs (AMD EPYC).", "Together these used 1.9 vCPU-minutes."]}}